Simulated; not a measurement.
{"formula": "PrCuSb2", "space_group": "P4/nmm", "property": "optical response and colour of a metal", "method": {"name": "r²SCAN", "program": "our DFT code", "known_error": "In our tests on 21 metals, its reflectance near 633 nm missed the measured one by 4 percentage points in the median, but by 19 to 28 in copper, TiN and AuAl₂, and in an earlier test by 38 in VN."}, "notes": ["The spectrum is that of independent particles, without local fields or spin–orbit coupling. The free electrons' damping isn't calculated, but taken as 0.1 eV. The transitions between bands are smeared by 0.1 eV, and their lifetimes, which would smooth peaks and dips, are left out.", "A reflectance is a flat surface's at normal incidence, and the colour is that of its mirror reflection in daylight. They and ε are means over polarisations. The film is free-standing and has that mean ε, and the sunlight is AM1.5G. The sphere is far smaller than the wavelength, and a value for a range is a mean over photon energy. The dip is the lowest clear local minimum from 390 to 750 nm, and its place is only rough.", "r²SCAN puts the filled d bands of Cu too high, so any transitions from them begin too low, in a true metal by some tenths of an eV. The 4f electrons of Pr are held in the core, so every transition from or to them is missing.", "The lowest plasmon is taken as the first energy at which ε₁ rises through zero with an ε₂ under 2, or under 5 if that zero is sharp. The strongest peak of energy loss can lie far higher. Over 8 eV ε₁ often grazes zero, so the plasmon can be many eV wide, and another zero could have counted. Its energy hasn't been tested against measurement.", "The remaining notes are on the crystal's structure and ground state.", "Pr is calculated as trivalent, with its 4f electrons held in the core, so their moment and levels are left out. Its PAW file is pslibrary's, regenerated with an added f projector that was set by agreement with VASP.", "The ground state's values with spin–orbit coupling are our DFT code's without it, plus the changes that VASP finds in r²SCAN, since our DFT code can't add it with our PAW files that hold 4f electrons in the core."], "structure": {"origin_choice": 2, "cell": {"a": 4.337, "c": 10.41}, "sites": [["Pr", "2c", 0.25, 0.25, 0.2525], ["Cu", "2a", 0.75, 0.25, 0], ["Sb", "2b", 0.75, 0.25, 0.5], ["Sb", "2c", 0.25, 0.25, 0.8532]], "relaxed_in": "r²SCAN", "starting_structure": "a calculated one from the Materials Project"}, "values": {"unscreened_plasma_energy_of_free_electrons_eV": 4.83, "least_unscreened_plasma_energy_over_polarisations_eV": 1.69, "polarisation_of_plasmon_and_onset": "across c", "lowest_plasmon_eV": 14.73, "interband_onset_eV": null, "reflectance_percent": {"450 nm": 47, "550 nm": 47, "633 nm": 49, "650 nm": 49}, "permittivity_at_633_nm": {"ε1": 4.8, "ε2": 16}, "dip_in_reflectance": {"wavelength_nm": 490, "reflectance_percent": 45}, "interband_ε2": {"0.5 eV": 21, "0.75 eV": 23, "1 eV": 17, "1.25 eV": 14, "1.5 eV": 15, "2 eV": 16, "3 eV": 17, "5 eV": 8.2}, "colour_CIELAB": {"L*": 74, "a*": 2, "b*": 1, "C*": 2}, "sunlight_absorbed_by_an_opaque_piece_percent": 46, "daylight_through_a_10_nm_film_percent": 28, "width_of_hyperbolic_range_eV": 0.32, "absorption_of_a_small_sphere_in_water_um2_per_um3": {"400 to 700 nm": 13, "700 to 1350 nm": 6.3}, "mean_interband_ε2_from_800_to_2500_nm": 18}, "ground_state": {"method": "r²SCAN", "program": "our DFT code", "energy_above_hull_meV_per_atom": 0, "magnetic_order_without_4f_moments": "none"}, "notes_on_the_results": {"notes": ["The free electrons' plasma energy is 4.83 eV (5.8 across c and 1.7 along c). The plasmon is given for light polarised across c, where the crystal conducts best. That polarisation's ε₁ first rises through zero at 2.10 eV, but with an ε₂ of 15 that is too damped to count as a plasmon. The lowest zero that is sharp, or has little loss, is the plasmon at 14.73 eV.", "Up to 8 eV, the mean ε₂ of the transitions between bands has a local peak of 18 at 3.2 eV. For light polarised across c, the ε₂ of the transitions between bands is already over 1 at 0.3 eV, the lowest energy that is looked at, so no onset is given. A clear window, in which it stays under 1 just above the plasmon, is looked for only where the plasmon lies under 5 eV.", "At 633 nm, by axis, ε is −0.13 + 16i across c and 15 + 16i along c. Depending on the polarisation, it reflects 50% across c and 46% along c, a contrast of 5 points by the unrounded values.", "The absorption of a small sphere of it in water has no strong, clear peak between 0.5 and 5 eV, but rises to 63 μm² per μm³ by 5 eV. The sphere's plasmon needs ε₁ near −3.5 and a small ε₂.", "From 0.47 eV to 0.79 eV the crystal is hyperbolic: ε₁ is negative for one polarisation and positive for another, and in both larger in size than ε₂. The loss matters least at 0.57 eV, where ε is −81 + 40i across c and 18 + 15i along c. Its lower end is set by the positive ε₁, and just beyond it ε is 14 + 15i along c. Its upper end is set by the positive ε₁, and just beyond it ε is 17 + 17i along c."]}, "run_times": {"this_property": ["Our DFT code, r²SCAN single point with independent-particle optics (8 atoms, 294 k-points, 65 empty bands): 19 min on 4 vCPUs (AMD EPYC)."]}}